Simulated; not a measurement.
{"formula": "CaCu3Se3", "space_group": "R-3", "property": "optical response and colour of a metal", "method": {"name": "r²SCAN", "program": "dft", "known_error": "In our tests on 21 metals, its reflectance near 633 nm missed the measured one by 4 percentage points in the median, but by 19 to 28 in copper, TiN and AuAl₂, and in an earlier test by 38 in VN."}, "notes": ["The spectrum is that of independent particles, without local fields or spin–orbit coupling. The free electrons' damping isn't calculated, but taken as 0.1 eV. The transitions between bands are smeared by 0.1 eV, and their lifetimes, which would smooth peaks and dips, are left out.", "A reflectance is a flat surface's at normal incidence, and the colour is that of its mirror reflection in daylight. They and ε are means over polarisations. The film is free-standing and has that mean ε, and the sunlight is AM1.5G. The sphere is far smaller than the wavelength, and a value for a range is a mean over photon energy.", "r²SCAN puts the filled d bands of Cu too high, so any transitions from them begin too low, in a true metal by some tenths of an eV.", "The lowest plasmon is taken as the first energy at which ε₁ rises through zero with an ε₂ under 2, or under 5 if that zero is sharp. The strongest peak of energy loss can lie far higher."], "values": {"unscreened_plasma_energy_of_free_electrons_eV": 2.31, "least_unscreened_plasma_energy_over_polarisations_eV": 1.83, "polarisation_of_plasmon_and_onset": "across c", "lowest_plasmon_eV": 1.48, "interband_onset_eV": null, "width_of_clear_window_above_plasmon_eV": 0.41, "reflectance_percent": {"450 nm": 21, "550 nm": 16, "633 nm": 15, "650 nm": 15}, "permittivity_at_633_nm": {"ε1": 4.9, "ε2": 1.1}, "interband_ε2": {"0.5 eV": 25, "0.75 eV": 9.1, "1 eV": 4.2, "1.25 eV": 1.2, "1.5 eV": 0.2, "2 eV": 1.1, "3 eV": 1.0, "5 eV": 5.8}, "colour_CIELAB": {"L*": 48, "a*": 0, "b*": -10, "C*": 10}, "sunlight_absorbed_by_an_opaque_piece_percent": 69, "daylight_through_a_10_nm_film_percent": 86, "width_of_hyperbolic_range_eV": 0.28, "absorption_of_a_small_sphere_in_water_um2_per_um3": {"400 to 700 nm": 2.5, "700 to 1350 nm": 16}, "mean_interband_ε2_from_800_to_2500_nm": 6.2}, "structure": {"cell": {"a": 6.907, "c": 20.586}, "sites": [["Ca", "6c", 0, 0, 0.1663], ["Cu", "18f", 0.0017, 0.342, 0.6257], ["Se", "18f", 0.0011, 0.3283, 0.413]], "relaxed_in": "r²SCAN", "starting_structure": "a calculated one from the Alexandria database"}, "ground_state": {"method": "r²SCAN", "program": "dft", "energy_above_hull_meV_per_atom": 47, "magnetic_order": "none"}, "notes_on_the_results": {"notes": ["The free electrons' plasma energy is 2.31 eV (2.5 across c and 1.8 along c). The plasmon is given for light polarised across c, where the crystal conducts best. With the transitions between bands, the lowest plasmon lies at 1.48 eV, where that polarisation's ε₁ rises through zero and ε₂, with the free electrons' part, is 0.44. By axis, the lowest plasmons are: 1.48 eV across c and 1.07 eV along c.", "Up to 8 eV, the mean ε₂ of the transitions between bands has local peaks of 1.1 at 2.0 eV, 1.0 at 2.6 eV and 8.3 at 4.0 eV. For light polarised across c, the ε₂ of the transitions between bands is already over 1 at 0.3 eV, the lowest energy that is looked at, so no onset is given. But it falls under 1 higher up. Counting only energies below 5 eV, it stays there longest from 1.29 eV, and that stretch ends at 1.88 eV. It stays under 1 from the plasmon up to 1.88 eV, which is a clear window of 0.41 eV.", "At 633 nm, depending on the polarisation, it reflects 12% across c and 20% along c, a contrast of 8 points.", "Between 0.5 and 5 eV, a small sphere of it in water absorbs with its most prominent peak at 1.30 eV, where its cross-section for each volume is 78 μm² per μm³ and ε is −3.3 + 1.2i for the polarisation that absorbs most. The sphere's plasmon needs ε₁ near −3.5 and a small ε₂.", "From 1.16 eV to 1.44 eV the crystal is hyperbolic: ε₁ is negative for one polarisation and positive for another, and in both larger in size than ε₂. The loss matters least at 1.32 eV, where ε is −2.9 + 0.93i across c and 2.8 + 0.36i along c. Its lower end is set by the positive ε₁, and just beyond it ε is 0.97 + 1.1i along c. Its upper end is set by the negative ε₁, and just beyond it ε is −0.38 + 0.47i across c."]}, "run_times": {"this_property": ["r²SCAN single point with independent-particle optics (14 atoms, 245 k-points, 208 bands, k·p interpolation between the k-points): 42 s on 16 vCPUs (AMD EPYC)."]}}